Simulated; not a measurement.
{"title": "SnCl₂(g) → SnCl₂*, at the two atoms of one dimer (bare Ge and bare Ge) on otherwise H-covered Ge(001)-2×1", "sort": "addition to dangling bonds", "process": "epitaxy on Ge from the vapour, or its doping, pretreatment or contamination", "equation": "SnCl₂(g) → SnCl₂*", "surface": "H-covered Ge(001)-2×1: rows of dimers, eight to a cell. Each dangling bond bears H, except at the reacting site. The site is the two atoms of one dimer (Ge and Ge), which are bare. What it costs to uncover a site isn't counted. In the equation, * marks a group on the surface.", "molecules": ["tin dichloride"], "series": [{"series": "addition to dangling bonds, as the reaction changes (crystal: Ge; face: (001)-2×1; cover of the other sites: H; at the two atoms of one dimer (bare Ge and bare Ge))", "what_changes": "the reaction", "here": "SnCl₂(g) → SnCl₂*"}, {"series": "addition to dangling bonds, as the crystal changes (reaction: SnCl₂(g) → SnCl₂*; face: (001)-2×1; cover of the other sites: H; site: the two atoms of one dimer)", "what_changes": "the crystal", "here": "Ge, at the two atoms of one dimer (bare Ge and bare Ge)"}, {"series": "addition to dangling bonds, as the cover of the other sites changes (reaction: SnCl₂(g) → SnCl₂*; crystal: Ge; face: (001)-2×1; at the two atoms of one dimer (bare Ge and bare Ge))", "what_changes": "the cover of the other sites", "here": "H"}, {"series": "addition to dangling bonds, as the face changes (reaction: SnCl₂(g) → SnCl₂*; crystal: Ge; cover of the other sites: H)", "what_changes": "the face", "here": "(001)-2×1, at the two atoms of one dimer (bare Ge and bare Ge)"}], "method": {"slab": "The slab has 7 atomic layers, and was built at the bulk's r²SCAN+rVV10 lattice constants. Its lowest two layers are held, as is the underside's ending of H. The top's reconstruction and cover were chosen, and weren't tested against others. For this record DFT relaxed all but the 64 held atoms of the slab's 158 (Ge₁₁₂H₄₆), in a periodic cell of 16.00 by 16.00 Å at 90° (2.56 nm²) that is 27.5 Å high.", "dft": "Plane-wave PAW DFT in our DFT code, with a cutoff of 510 eV (around which the plane waves fade out), the single k-point (0.25, 0.25), Gaussian smearing of 0.02 eV and a dipole correction. Each gas is one molecule in a box, at the same cutoff. Structures were converged on r²SCAN+rVV10's own forces, to 0.03 eV/Å unless a doubt says otherwise, by our optimiser, in which a learned potential only chooses the next point. Each energy is then a single point with a search for lower electronic states, magnetic ones included. The values in HSE06-D3(BJ), rev-vdW-DF2 and RPBE are such single points on r²SCAN+rVV10's structures, and not those methods' own minima or saddles. RPBE has no dispersion term, so can put a state that dispersion binds, as it does a large adsorbed molecule, far too high.", "search": "Paths were searched with the potential PET-MAD (PET-MAD-S 1.6, learned from r²SCAN without spin), with D3(BJ) added. From 1 choice of reacting atoms it relaxed 113 poses with the bonds half made, tried to climb from 9 of them to saddles, and drove the bonds from 26 other starts, and found 23 paths, repeats included. 2 of the lowest paths were then tried in DFT. The record gives one that runs downhill from the gas if there is one, and otherwise the lowest, preferring those without side reactions. Each saddle has a negative curvature in DFT, and was followed down on both sides. A lower path, or another reaction altogether, may exist. Any barrier between the gas and the path's start wasn't searched for in DFT.", "clusters": "A value “on a cluster” is the slab's in HSE06-D3(BJ), plus the named method's less HSE06-D3(BJ)'s on H12Cl2Ge9Sn, which is cut from each structure around the reacting atoms, with H on its 12 cut bonds. A gas is its own cluster. Those runs are our DFT code's, all-electron and scalar-relativistic, with the functionals in x2c-TZVPPall with added diffuse functions, and with no counterpoise correction. Whatever the cluster leaves out, such as most of a molecule's binding by dispersion, stays the hybrid's. As a test of the cut, the change from r²SCAN+rVV10 to HSE06-D3(BJ) in the reaction energy differs by 0.05 eV between cluster and slab, or 4% of that value.", "zero_point_terms": "They are harmonic, from the vibrations of 9 atoms at and around the reacting bonds, with all the others held. Each is for r²SCAN+rVV10's own states, and needn't suit a method whose value is between others.", "warnings": "The optimiser's points go through the program's interface for dynamics, which can warn of a trajectory's energy whenever the search jumps to an unrelated structure. A real change of electronic state at a given structure shows against its single point, and is then listed as a doubt."}, "known_errors": ["This sort of step missed our check against measurements. Against the measured activation energy of acetylene's sticking on Si(001), with zero-point terms added and the lowest of our mechanisms, r²SCAN+rVV10 was 0.50 eV too low (311% of its size). On the same structures the error was 0.48 eV (302%) in HSE06-D3(BJ), 0.41 eV (255%) in rev-vdW-DF2, 0.01 eV (6%) in RPBE. An apparent activation energy of sticking is only a rough measure of the saddle's energy from the gas.", "In 94 random steps of this kind, a second search with two to four times the tries found a path more than 0.1 eV lower, or one with no barrier, in 6, where barriers averaged 1.0 eV. Six slower ones hadn't ended, and neither search can find a mechanism that wasn't among its routes.", "On our structures, mostly of non-metals, VASP's single points repeated 133 of r²SCAN+rVV10's barriers to 0.008 eV on average (1% of their mean size), and 159 reaction energies to 0.012 eV (1%). A finer k-mesh moved such values by under 0.01 eV on average (under 1%), and by 0.17 eV at most.", "Energies are electronic ones, extrapolated to no smearing, with no zero-point, thermal or entropy terms and no spin–orbit coupling. They hold for this slab and coverage, and the slab's size wasn't varied for this case."], "doubts": ["Some of these results are doubtful; see the notes after them."], "reacting_bonds": {"site_and_mechanism": "the Sn atom bridges the two sites", "bonds_to_form": ["Sn159–Ge11", "Sn159–Ge12"]}, "outcome": "One saddle was found on the path.", "values": [{"quantity": "barrier", "definition": "The energy of the saddle less that of the path's start.", "eV": null, "withheld_because": ["In the path's start a Cl of the gas has partly passed to the surface, so this rise includes its return."]}, {"quantity": "saddle's energy from the gas", "definition": "The energy of the saddle less that of the reactants apart. It's negative where the saddle lies below the gas's level.", "eV": {"r²SCAN+rVV10": -0.96, "HSE06-D3(BJ)": -1.02, "rev-vdW-DF2": -0.72, "RPBE": -0.17, "ωB97M-V on a cluster": -0.86}, "agreement": "The slab's 3 methods with dispersion agree on the sign, and span 0.30 eV, or 31% of r²SCAN+rVV10's value. RPBE, without dispersion, has the same sign as r²SCAN+rVV10.", "zero_point_term_to_add_eV": {"r²SCAN+rVV10": 0.01}}, {"quantity": "reverse barrier", "definition": "The energy of the saddle less that of the path's end.", "eV": {"r²SCAN+rVV10": 0.34, "HSE06-D3(BJ)": 0.34, "rev-vdW-DF2": 0.11, "RPBE": 0.16, "ωB97M-V on a cluster": 0.23}, "agreement": "The slab's 3 methods with dispersion span 0.23 eV, or 68% of r²SCAN+rVV10's value.", "zero_point_term_to_add_eV": {"r²SCAN+rVV10": -0.02}}, {"quantity": "adsorption energy, with a bond of the step's already formed", "definition": "The energy of the path's start less that of the reactants apart. In that state Ge11–Sn159 formed already, so the step has begun. Only places near the reacting sites were searched.", "eV": {"r²SCAN+rVV10": -1.89, "HSE06-D3(BJ)": -2.03, "rev-vdW-DF2": -1.55, "RPBE": -0.92, "ωB97M-V on a cluster": -1.94}, "agreement": "The slab's 3 methods with dispersion agree on the sign, and span 0.48 eV, or 25% of r²SCAN+rVV10's value. RPBE, without dispersion, has the same sign as r²SCAN+rVV10.", "zero_point_term_to_add_eV": {"r²SCAN+rVV10": 0.03}}, {"quantity": "reaction energy", "definition": "The energy of the path's end less that of the reactants apart. It's negative where the step releases energy. The product is the minimum in which this path ends, and may not be the lowest.", "eV": {"r²SCAN+rVV10": -1.29, "HSE06-D3(BJ)": -1.36, "rev-vdW-DF2": -0.84, "RPBE": -0.33, "ωB97M-V on a cluster": -1.09}, "agreement": "The slab's 3 methods with dispersion agree on the sign, and span 0.52 eV, or 40% of r²SCAN+rVV10's value. RPBE, without dispersion, has the same sign as r²SCAN+rVV10.", "zero_point_term_to_add_eV": {"r²SCAN+rVV10": 0.03}}], "rate_constants": {"about": "log₁₀ of rates in s⁻¹ over one saddle at one site, by harmonic transition-state theory. Each takes its method's energies, and r²SCAN+rVV10's quantum vibrations of the atoms that the zero-point terms cover, with those under 50 cm⁻¹ raised to that. The spread is that of the methods with dispersion. It isn't the whole error, since tunnelling, other paths, anharmonic motion and the other atoms' entropy are left out. None is given where a barrier is too low for the theory, or from a molecule that the method binds by under 3kT. They haven't been checked against measurements, and aren't rates of growth or etching.", "tables": [{"of": "Backwards from the path's end over the saddle.", "rates": [{"celsius": 300, "log10_per_second": {"r²SCAN+rVV10": 9.6, "HSE06-D3(BJ)": 9.6, "rev-vdW-DF2": 11.6, "RPBE": 11.2, "ωB97M-V on a cluster": 10.6}, "spread_in_decades": 2.0}, {"celsius": 400, "log10_per_second": {"r²SCAN+rVV10": 10.1, "HSE06-D3(BJ)": 10.1, "rev-vdW-DF2": 11.8, "RPBE": 11.4, "ωB97M-V on a cluster": 10.9}, "spread_in_decades": 1.7}, {"celsius": 500, "log10_per_second": {"r²SCAN+rVV10": 10.4, "HSE06-D3(BJ)": 10.4, "rev-vdW-DF2": 11.9, "RPBE": 11.5, "ωB97M-V on a cluster": 11.1}, "spread_in_decades": 1.5}]}]}, "notes": ["In the potential, 3 of the 23 paths that were found reached the product with no saddle."], "states": {"about": "All of these are r²SCAN+rVV10's, unless a key names another method. An atom's number is its place in the cell, and a bonded neighbour is any atom within about 1.3 times the sum of the covalent radii, which at a saddle can be a mere contact. Energies count from the surface before the step, with any arriving gas far away. An imaginary wavenumber is from DFT's curvature along a direction that the optimiser's model gave, so its size is a lower limit. Bader's charges are left out where their basins were doubtful, and on a slab with covalent bonds between like atoms, where their signs can mislead. Löwdin's are on another scale, and are too positive by the electrons that their orbitals miss, as their mean shows. A slab's gap and edges are those of the whole thin slab at its k-points, surface states and underside included, so they aren't the material's own. Those points omit Γ, so they can overstate even the slab's gap, and serve only to compare states. Where a molecule has no bound empty level, its LUMO is a state of its box. The dipole is the whole cell's, and is positive where its positive end is on top.", "in_order": [{"state": "the surface before the step", "is": "a minimum", "bonded_neighbours_Å": {"Ge11": "Ge23 2.43, Ge27 2.44, Ge12 2.50", "Ge12": "Ge11 2.50, Ge28 2.52, Ge24 2.52"}, "loewdin_charges_e": {"Ge11": 0.21, "Ge12": -0.1, "mean of all atoms": 0.03}, "gap_eV": {"r²SCAN+rVV10": 1.12, "HSE06-D3(BJ)": 1.5}, "band_edges_from_the_vacuum_eV": {"r²SCAN+rVV10": {"highest_filled": -5.08, "lowest_empty": -3.97}, "HSE06-D3(BJ)": {"highest_filled": -5.24, "lowest_empty": -3.74}}, "dipole_e_Å": 0.15}, {"state": "the arriving gas", "is": "a molecule of SnCl₂", "bonded_neighbours_Å": {"Sn159": "Cl160 2.37, Cl161 2.37"}, "loewdin_charges_e": {"Sn159": 0.79, "mean of all atoms": 0.04}, "homo_lumo_gap_eV": {"r²SCAN+rVV10": 3.53, "HSE06-D3(BJ)": 4.16}}, {"state": "the adsorbed complex", "is": "a minimum off the path, the lowest that was found with the gas whole, which may lie at another site", "energy_eV": -1.36, "lengths_Å": {"Sn159–Ge11": 2.79, "Cl161–Ge11": 3.57}}, {"state": "the path's start", "is": "a minimum", "energy_eV": -1.89, "lengths_Å": {"Sn159–Ge11": 2.77, "Sn159–Ge12": 3.68}, "bonded_neighbours_Å": {"Ge11": "Ge23 2.46, Ge27 2.47, Ge12 2.51, Sn159 2.77", "Ge12": "Cl161 2.34, Ge24 2.44, Ge28 2.45, Ge11 2.51", "Sn159": "Cl160 2.40, Cl161 2.73, Ge11 2.77"}, "loewdin_charges_e": {"Ge11": -0.11, "Ge12": 0.26, "Sn159": 0.55, "mean of all atoms": 0.03}, "gap_eV": {"r²SCAN+rVV10": 1.76, "HSE06-D3(BJ)": 2.15}, "dipole_e_Å": -0.02, "other_bonds_since_the_reactants": "Ge12–Cl161 formed"}, {"state": "the saddle", "is": "a saddle", "energy_eV": -0.96, "lengths_Å": {"Sn159–Ge11": 2.78, "Sn159–Ge12": 3.23}, "imaginary_wavenumber_per_cm": 40, "bonded_neighbours_Å": {"Ge11": "Ge23 2.47, Ge27 2.48, Ge12 2.57, Sn159 2.78", "Ge12": "Ge24 2.43, Ge28 2.43, Ge11 2.57, Sn159 3.23", "Sn159": "Cl160 2.39, Cl161 2.44, Ge11 2.78, Ge12 3.23"}, "loewdin_charges_e": {"Ge11": -0.05, "Ge12": 0.2, "Sn159": 0.58, "mean of all atoms": 0.03}, "gap_eV": {"r²SCAN+rVV10": 0.95, "HSE06-D3(BJ)": 1.33}, "dipole_e_Å": -0.65}, {"state": "the path's end", "is": "a minimum", "energy_eV": -1.29, "lengths_Å": {"Sn159–Ge11": 2.65, "Sn159–Ge12": 2.65}, "bonded_neighbours_Å": {"Ge11": "Ge23 2.44, Ge27 2.44, Ge12 2.59, Sn159 2.65", "Ge12": "Ge24 2.44, Ge28 2.44, Ge11 2.59, Sn159 2.65", "Sn159": "Cl160 2.36, Cl161 2.36, Ge12 2.65, Ge11 2.65"}, "loewdin_charges_e": {"Ge11": -0.09, "Ge12": -0.09, "Sn159": 0.81, "mean of all atoms": 0.03}, "gap_eV": {"r²SCAN+rVV10": 1.69, "HSE06-D3(BJ)": 2.06}, "dipole_e_Å": -0.41}]}, "structures": {"about": "Positions in Å of the reacting groups and the atoms that hold them, with the vacuum along +z. The slab is periodic in its plane, so two bonded atoms may be printed a cell apart. The minima and saddles are r²SCAN+rVV10's.", "the path's start": "Ge11 8.62 7.99 15.46; Ge12 11.11 7.99 15.15; Ge23 8.11 6.03 14.07; Ge24 11.90 5.95 14.04; Ge27 8.10 9.99 14.11; Ge28 11.90 10.05 14.09; Sn159 9.06 7.69 18.18; Cl160 9.07 10.06 18.58; Cl161 11.67 7.81 17.41", "the saddle": "Ge11 8.53 7.99 15.54; Ge12 11.04 7.99 15.01; Ge23 8.09 6.04 14.07; Ge24 11.92 5.95 14.04; Ge27 8.08 9.98 14.13; Ge28 11.93 10.06 14.09; Sn159 9.82 7.48 17.95; Cl160 8.00 7.33 19.50; Cl161 10.31 9.87 18.11", "the path's end": "Ge11 8.70 8.00 15.26; Ge12 11.29 8.00 15.25; Ge23 8.09 5.96 14.06; Ge24 11.91 5.96 14.06; Ge27 8.09 10.04 14.07; Ge28 11.91 10.04 14.07; Sn159 10.01 8.02 17.57; Cl160 9.99 6.18 19.05; Cl161 9.99 9.98 18.90"}, "notes_on_the_results": {"doubts": ["One of the potential's lowest adsorbed complexes reacted as DFT relaxed it, by this step or another, so there may be a way with no barrier, or a deeper well before the saddle."]}, "run_times": ["relaxations with the learned potential PET-MAD and D3(BJ) (158 atoms): 27 s on 8 vCPUs (Intel Xeon).", "search for the step's paths with the learned potential PET-MAD and D3(BJ) (161 atoms): 5,197 s on 16 vCPUs (AMD EPYC).", "r²SCAN+rVV10 relaxation in our DFT code, with the learned potential PET-MAD choosing the steps, 4 runs (158 to 161 atoms): 108 to 1,033 s each on 16 vCPUs (AMD EPYC, Intel Xeon).", "r²SCAN+rVV10 single point in our DFT code, with a search for lower electronic states, 7 runs (158 to 161 atoms): 249 to 677 s each on 16 vCPUs (AMD EPYC, Intel Xeon, Intel Xeon 6975P-C).", "r²SCAN+rVV10 relaxation of a molecule in our DFT code, with the learned potential PET-MAD choosing the steps (3 atoms): 27 s on 8 vCPUs (AMD EPYC 9755).", "r²SCAN+rVV10 single point of a molecule in our DFT code, with a search for lower electronic states (3 atoms): 41 s on 8 vCPUs (Intel Xeon).", "r²SCAN+rVV10 search for saddles and their ends in our DFT code, with the learned potential PET-MAD choosing the steps (161 atoms): 4,718 s on 16 vCPUs (Intel Xeon).", "rev-vdW-DF2 single point of a molecule in our DFT code, with a search for lower electronic states (3 atoms): 28 s on 8 vCPUs (Intel Xeon).", "RPBE single point of a molecule in our DFT code, with a search for lower electronic states (3 atoms): 9 s on 8 vCPUs (Intel Xeon).", "HSE06-D3(BJ) single point of a molecule in our DFT code, with a search for lower electronic states (3 atoms): 26 s on 8 vCPUs (Intel Xeon).", "rev-vdW-DF2 single point in our DFT code, with a search for lower electronic states (158 atoms): 143 s on 16 vCPUs (AMD EPYC).", "RPBE single point in our DFT code, with a search for lower electronic states (158 atoms): 138 s on 16 vCPUs (AMD EPYC).", "HSE06-D3(BJ) single point in our DFT code, with a search for lower electronic states (158 atoms): 40 s on one H200.", "rev-vdW-DF2 single points on 3 structures in our DFT code, with a search for lower electronic states (161 atoms): 1,542 s on 16 vCPUs (Intel Xeon).", "RPBE single points on 3 structures in our DFT code, with a search for lower electronic states (161 atoms): 853 s on 16 vCPUs (Intel Xeon).", "HSE06-D3(BJ) single points on 3 structures in our DFT code, with a search for lower electronic states (161 atoms): 127 s on one H100.", "r²SCAN+rVV10 force constants by finite differences in our DFT code, 4 runs (158 to 161 atoms): 803 to 4,474 s each on 16 vCPUs (AMD EPYC, Intel Xeon).", "r²SCAN+rVV10 force constants by finite differences in our DFT code (3 atoms): 81 s on 8 vCPUs (Intel Xeon).", "single points of a molecule or a capped cluster in HSE06-D3(BJ), ωB97M-V, r²SCAN+rVV10, in a triple-zeta basis, in our DFT code, 2 runs (3 to 21 atoms): 7 to 26 s each on 8 vCPUs (AMD EPYC, Intel Xeon).", "single points of a molecule or a capped cluster in HSE06-D3(BJ), ωB97M-V, r²SCAN+rVV10, in a triple-zeta basis, in our DFT code, 3 runs (24 atoms): 32 to 98 s each on 16 vCPUs (AMD EPYC, Intel Xeon)."]}